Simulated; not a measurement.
{"material": "amorphous Si₇₉Sr₂₁ oxide", "family": "silicate glasses and oxynitrides", "design": {"base": "Si", "second": "Sr", "second_percent": 21, "third": null, "third_percent": 0, "fourth": null, "fourth_percent": 0, "nitrogen": 0}, "nominal_atomic_percent": {"O": 64.16, "Si": 28.32, "Sr": 7.53}, "method": "One cell of this glass, which learned potentials quenched from the melt and DFT then relaxed. One cell's values scatter about the glass's. Springs kept the hot anions from pairing. So fast a quench leaves more disorder than a real glass has, and the composition may really crystallise or unmix. VASP then calculated the cells in r²SCAN+rVV10 at one k-point, without spin. A cell counts as relaxed if no force is over 0.15 eV/Å. A learned potential proposes how the ions follow a strain or a field, and directions in which it slides are pinned. That can leave one cell's modulus a fifth too high. The moduli are Voigt's averages, an upper bound. Neighbours are counted within 1.32 times the cation's usual distance to its three nearest anions, and their means are over the cations. The mean bond length averages each kind of bond's median. The formation energy is from the elements' crystals and molecules, whose runs had their own cutoff and k-meshes, with no correction. The electrons' responses are plain r²SCAN's. The spectrum is of independent electrons on a finer mesh, with the empty bands raised by HSE06's shift. Tauc's line is fitted where α is 30,000 to 200,000 per cm, and no gap is given where it ends well below the cells' lowest transitions. The index is at 633 nm, from ε∞ in a finite field, with that spectrum's dispersion.", "check_against_measurements": {"summary": "Against measurements on dense films and bulk glasses of oxides and oxynitrides, this method's mean error, and its root-mean-square error in a change, were: density 1% low and 5% (45 cases); Young's modulus 18% low and 21% (29 cases); index 1% high and 3% (34 cases); dielectric constant κ 3% low and 37% (76 cases); Tauc gap 13% low and 23% (31 cases, and 1 with no value). Over amorphous materials of all sorts, they were 1% high and 2% for 50 bond lengths, and 1% high and 13% for 53 coordination numbers. No formation energy or thermal conductivity was compared.", "properties": {"density": {"bar": "met", "least_change_taken_as_resolved": "12%"}, "Young's modulus": {"bar": "missed, with an error in a change of 21% (23% among films), against a bar of 11% and 64% for predicting no change", "least_change_taken_as_resolved": "26%"}, "refractive index": {"bar": "missed, with an error in a change of 4.1% among films, against a bar of 3.5% and 19% for predicting no change", "least_change_taken_as_resolved": "7%"}, "dielectric constant κ": {"bar": "missed, with an error in a change of 37% (45% among films), against a bar of 15% and 90% for predicting no change", "least_change_taken_as_resolved": "57%"}, "Tauc gap": {"bar": "missed, with an error in a change of 23%, against a bar of 9% and 39% for predicting no change", "least_change_taken_as_resolved": "26%"}, "mean bond length": {"bar": "missed, with an error in a change of 2.7% among films, against a bar of 2% and 22% for predicting no change", "least_change_taken_as_resolved": "4%"}, "mean coordination number": {"bar": "missed, with an error in a change of 13% (15% among films), against a bar of 10% and 69% for predicting no change", "least_change_taken_as_resolved": "17%"}}}, "atoms_in_the_cell": {"O": 63, "Si": 28, "Sr": 7}, "density_g_per_cm3": 2.644, "youngs_modulus_gpa": 48.672, "mean_coordination": 4.514, "mean_bond_length_angstrom": 1.9, "formation_energy_ev_per_atom": -3.05, "bulk_modulus_gpa": 31.322, "shear_modulus_gpa": 19.61, "failures": [], "structure_from_the_learned_potential": {"cubic_cell_side_angstrom": 11.533, "positions_angstrom": {"O": [[2.559, 4.004, 1.383], [8.989, 0.654, 0.457], [1.15, 2.162, 2.534], [10.636, 7.874, 10.488], [9.442, 2.866, 1.629], [10.353, 7.939, 1.615], [8.752, 9.893, 3.669], [2.698, 10.64, 7.721], [5.121, 1.454, 4.866], [11.483, 0.141, 7.184], [9.096, 4.645, 6.307], [1.975, 11.324, 3.101], [2.924, 9.344, 1.66], [3.236, 8.348, 4.14], [7.269, 1.27, 2.26], [6.169, 4.788, 10.225], [6.897, 10.936, 5.097], [8.487, 7.062, 7.136], [4.602, 6.873, 9.286], [10.653, 10.185, 0.186], [1.174, 6.924, 9.099], [6.083, 0.743, 7.219], [7.263, 2.865, 0.214], [1.787, 0.358, 9.632], [11.449, 4.468, 2.185], [2.407, 0.182, 0.579], [10.649, 8.285, 7.885], [0.104, 4.815, 5.642], [5.413, 6.874, 0.136], [0.9, 9.435, 9.486], [3.421, 9.674, 10.049], [8.327, 9.186, 8.794], [4.084, 2.223, 8.006], [10.96, 0.217, 2.286], [0.278, 0.949, 4.724], [3.006, 4.999, 10.493], [5.362, 8.477, 2.374], [6.53, 5.217, 6.913], [0.001, 1.115, 11.422], [6.17, 9.483, 10.4], [6.495, 6.086, 2.4], [2.983, 8.387, 6.591], [6.534, 3.994, 3.905], [2.512, 3.837, 6.381], [4.646, 3.104, 0.013], [4.538, 11.411, 2.151], [5.02, 9.436, 7.99], [4.955, 0.101, 9.51], [8.907, 9.44, 6.221], [10.065, 3.363, 4.141], [4.409, 10.636, 5.77], [3.734, 6.804, 2.025], [8.857, 5.175, 2.749], [10.665, 2.477, 6.477], [8.409, 8.892, 11.503], [7.768, 6.278, 4.759], [2.363, 6.226, 5.554], [2.132, 2.537, 10.825], [9.317, 0.376, 5.45], [7.243, 7.107, 9.879], [2.002, 4.298, 3.822], [0.678, 8.195, 4.92], [6.269, 2.297, 9.439]], "Si": [[10.057, 8.66, 0.267], [10.752, 0.868, 6.017], [6.088, 3.265, 10.714], [10.322, 3.835, 5.675], [0.058, 8.052, 9.18], [5.826, 6.364, 10.138], [9.947, 3.981, 2.655], [2.147, 7.837, 5.265], [3.033, 11.009, 1.898], [3.813, 9.722, 6.938], [10.523, 0.152, 0.716], [7.578, 8.66, 10.122], [1.565, 1.063, 11.074], [8.207, 1.922, 1.168], [4.952, 10.029, 9.497], [5.381, 6.94, 1.713], [0.665, 0.749, 3.187], [3.713, 8.344, 2.651], [1.704, 4.747, 5.349], [2.139, 10.374, 9.226], [7.381, 5.271, 3.517], [9.087, 8.503, 7.519], [3.092, 3.716, 11.384], [1.361, 3.752, 2.449], [8.49, 10.557, 5.092], [5.635, 0.219, 5.713], [5.301, 1.356, 8.528], [7.885, 5.774, 6.358]], "Sr": [[5.192, 2.265, 2.63], [2.952, 5.704, 8.104], [10.074, 7.847, 3.904], [6.975, 10.435, 2.093], [5.192, 3.527, 6.069], [2.725, 7.327, 11.045], [1.875, 1.569, 7.287]]}}, "structure_relaxed_by_dft": {"cubic_cell_side_angstrom": 11.478, "positions_angstrom": {"O": [[2.588, 3.971, 1.383], [8.945, 0.592, 0.478], [1.182, 2.137, 2.542], [10.587, 7.819, 10.437], [9.42, 2.835, 1.604], [10.265, 7.828, 1.626], [8.714, 9.841, 3.607], [2.7, 10.633, 7.671], [5.049, 1.457, 4.809], [11.407, 0.125, 7.205], [8.995, 4.62, 6.246], [1.979, 11.233, 3.105], [2.911, 9.284, 1.625], [3.195, 8.298, 4.12], [7.253, 1.252, 2.29], [6.17, 4.783, 10.197], [6.867, 10.906, 5.037], [8.398, 7.043, 7.097], [4.613, 6.881, 9.217], [10.677, 10.095, 0.245], [1.185, 6.86, 9.047], [6.022, 0.744, 7.155], [7.233, 2.814, 0.219], [1.75, 0.354, 9.598], [11.416, 4.443, 2.161], [2.413, 0.198, 0.587], [10.59, 8.199, 7.827], [0.06, 4.82, 5.607], [5.4, 6.886, 0.117], [0.89, 9.373, 9.404], [3.398, 9.641, 9.995], [8.3, 9.188, 8.739], [4.052, 2.253, 7.99], [10.909, 0.217, 2.325], [0.32, 0.953, 4.753], [3.029, 4.995, 10.441], [5.34, 8.413, 2.391], [6.431, 5.208, 6.9], [11.47, 1.113, 11.402], [6.148, 9.459, 10.362], [6.457, 5.998, 2.346], [2.955, 8.359, 6.577], [6.503, 3.946, 3.899], [2.454, 3.822, 6.378], [4.64, 3.069, 11.462], [4.545, 11.334, 2.135], [5.012, 9.424, 7.942], [4.938, 0.135, 9.483], [8.87, 9.395, 6.156], [10.031, 3.312, 4.116], [4.392, 10.56, 5.688], [3.707, 6.745, 2.002], [8.824, 5.136, 2.759], [10.599, 2.471, 6.473], [8.39, 8.89, 11.455], [7.669, 6.265, 4.728], [2.321, 6.212, 5.537], [2.108, 2.544, 10.762], [9.287, 0.382, 5.4], [7.254, 7.092, 9.832], [1.997, 4.284, 3.82], [0.636, 8.197, 4.923], [6.283, 2.308, 9.353]], "Si": [[10.022, 8.588, 0.285], [10.705, 0.855, 6.018], [6.087, 3.249, 10.645], [10.243, 3.813, 5.65], [0.058, 7.98, 9.122], [5.831, 6.358, 10.074], [9.92, 3.948, 2.635], [2.106, 7.821, 5.259], [3.032, 10.942, 1.892], [3.798, 9.694, 6.889], [10.486, 0.12, 0.753], [7.564, 8.654, 10.072], [1.552, 1.068, 11.035], [8.183, 1.882, 1.176], [4.93, 10.005, 9.454], [5.354, 6.892, 1.693], [0.686, 0.735, 3.212], [3.683, 8.286, 2.638], [1.664, 4.737, 5.335], [2.116, 10.329, 9.161], [7.337, 5.229, 3.494], [9.037, 8.472, 7.466], [3.098, 3.701, 11.319], [1.381, 3.727, 2.441], [8.456, 10.516, 5.029], [5.591, 0.222, 5.642], [5.279, 1.373, 8.476], [7.788, 5.757, 6.329]], "Sr": [[5.168, 2.244, 2.578], [2.983, 5.676, 8.057], [10.001, 7.795, 3.919], [6.954, 10.368, 2.033], [5.112, 3.514, 6.014], [2.733, 7.31, 10.979], [1.809, 1.631, 7.35]]}}, "run_times": ["melt and quench on the learned potential PET-MAD-S 1.6 (with VASP's single points, to correct its pressure), 4 runs (98 to 100 atoms): 6,036 to 11,484 s each on 4 vCPUs (AMD EPYC, Intel Xeon).", "r²SCAN+rVV10 relaxation in VASP, 6 runs (98 to 100 atoms): 218 to 682 s each on 16 vCPUs (AMD EPYC, Intel Xeon).", "r²SCAN response to a field in VASP, 4 runs (98 to 100 atoms): 989 to 2,198 s each on 16 vCPUs (AMD EPYC, Intel Xeon).", "r²SCAN response to a field in VASP (again, by damped steps, as the Born charges had missed their sum rule), 2 runs (98 to 100 atoms): 2,318 to 2,405 s each on 16 vCPUs (AMD EPYC).", "r²SCAN+rVV10 force constants in VASP, 4 runs (98 to 100 atoms): 429 to 1,066 s each on 16 vCPUs (AMD EPYC, Intel Xeon).", "r²SCAN+rVV10 elastic constants in VASP, 6 runs (98 to 100 atoms): 647 to 1,234 s each on 16 vCPUs (AMD EPYC, Intel Xeon).", "HSE06 levels in VASP, 4 runs (98 to 100 atoms): 164 to 290 s each on 16 vCPUs (AMD EPYC, Intel Xeon).", "r²SCAN optical spectrum in VASP, 4 runs (98 to 100 atoms): 435 to 725 s each on 16 vCPUs (AMD EPYC).", "melt and quench on the learned potential PET-MAD-S 1.6, 2 runs (100 atoms): 4,538 to 4,678 s each on 4 vCPUs (Intel Xeon)."]}